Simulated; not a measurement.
{"formula": "LaSbO4", "space_group": "P2_1/c", "property": "effective masses", "method": {"name": "r²SCAN without spin–orbit coupling or phonons, as the bare bands' conductivity masses, averaged over each edge's carriers at 300 K", "program": "The DFT code and BoltzTraP2 26.3.1", "known_error": "We have no test on bands as narrow as its holes', whose masses depend strongly on the functional, and whose real carriers often hop as small polarons, while in our tests the electrons' masses of 12 semiconductors were 8% off HSE06's."}, "notes": ["A carrier's mass is the harmonic mean over directions.", "The distance to the next band is the least at one k-point, among the states within 0.1 eV of the edge.", "Coordinates of k are in the reciprocal axes of the conventional cell.", "The remaining notes are on the crystal's structure and ground state.", "A crystal with this formula and space group has been made, but this one began from another, predicted structure, and needn't have the same arrangement of atoms.", "The gap in r²SCAN is typically 20 to 30% too narrow, by our tests."], "values": {"electron_mass_mₑ": 0.66, "electron_masses_by_direction_mₑ": {"along b": 0.53, "at 5° from the normal to the ab plane": 0.58, "at 5° from a": 1.1}, "electron_density_of_states_mass_mₑ": 0.65, "effective_density_of_conduction_states_at_300_K_per_cm3": 1.3e+19, "conduction_bottom_at": "Γ", "distance_to_the_next_conduction_band_eV": 1.63, "hole_mass_mₑ": 4.3, "hole_masses_by_direction_mₑ": {"at 9° from [101]": 3.0, "along b": 4.7, "at 9° from [10−1]": 6.7}, "hole_density_of_states_mass_mₑ": 6.0, "effective_density_of_valence_states_at_300_K_per_cm3": 3.7e+20, "valence_top_at": "near k = (0.19, 0, −0.34)", "distance_to_the_next_valence_band_eV": 0.0}, "structure": {"cell": {"a": 7.731, "b": 5.602, "c": 7.785, "beta": 101.72}, "sites": [["La", "4e", 0.1556, 0.2299, 0.404], ["Sb", "4e", 0.3352, 0.7342, 0.2016], ["O", "4e", 0.122, 0.5266, 0.1728], ["O", "4e", 0.1701, 0.5038, 0.6363], ["O", "4e", 0.3319, 0.6567, 0.9488], ["O", "4e", 0.4444, 0.083, 0.7882]], "relaxed_in": "r²SCAN", "starting_structure": "a calculated one from the Alexandria database"}, "ground_state": {"method": "r²SCAN", "program": "dft", "energy_above_hull_meV_per_atom": 0, "magnetic_order": "none"}, "run_times": {"this_property": ["r²SCAN single point with band energies, 5 runs (24 atoms, 32 k-points): from 12 s (bands at 55 k-points) to 37 s (bands at 320 k-points) on 16 vCPUs (AMD EPYC), summing to 2.2 min.", "r²SCAN single point with band energies, 2 runs (24 atoms, 32 k-points): 14 s (bands at 1 k-point) and 17 s (bands at 12 k-points) on 4 vCPUs (AMD EPYC).", "BoltzTraP2, band interpolation and Boltzmann transport (24 atoms, 9 bands, 569 irreducible k-points): 23 s on 4 vCPUs (Intel Xeon).", "Together these used 39 vCPU-minutes."]}}